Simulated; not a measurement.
{"formula": "Mg7In4Sn", "space_group": "P-3m1", "property": "relaxed structure and formation energy", "method": {"name": "r²SCAN", "program": "dft", "known_error": "On alloys and other crystals with few anions or none in our tests, it missed measured formation enthalpies by 0.05 eV per atom and volumes by 1.5% on average. Its competing phases and elements may have used any of our builds. Put on one zero, their energies agreed within 0.13 meV per atom in nine of ten, but about one magnetic run in fifty ended in another state."}, "notes": ["A learned potential took the relaxation's first steps, and DFT finished it. No distortion of lower symmetry was looked for, except any that an order of spins or orbitals brings, so the crystal may be unstable against one.", "The values with spin–orbit coupling rest on a further run, with no atom moved. All the others leave it out.", "The hull is built from a list of measured and predicted phases of these elements, in the same method. Most of those were relaxed by a learned potential and then loosely by DFT, which in a few left the potential's cell as it was.", "The states at the Fermi level are averaged over about 0.1 eV.", "A label such as Mg1 counts that element's sites, in the structure's order.", "The formation energy is relative to hcp Mg, tetragonal In and grey Sn.", "Our list of phases has no other structure of this formula, so none was compared.", "r²SCAN puts grey tin, the reference for Sn, about 0.1 eV per atom too far below white tin, the metal (against the real difference in Mehl et al., arXiv:2010.07168). So a metal's formation energy can be about 0.1 eV too high for each Sn atom, as our fit to measured intermetallics also finds, with a wide scatter. That changes its energy above the hull only where elemental Sn is a competing phase."], "values": {"formation_energy_eV_per_atom": -0.078, "energy_above_hull_meV_per_atom": 87, "cohesive_energy_eV_per_atom": 2.15, "band_gap_eV": 0.0, "states_at_fermi_level_per_eV_per_atom": 0.39, "unenhanced_sommerfeld_coefficient_mJ_per_K2_per_mol_of_atoms": 0.92, "density_g_per_cm3": 4.43, "volume_Å3_per_atom": 23.38, "magnetic_order": "none", "formation_energy_with_spin_orbit_eV_per_atom": -0.079, "band_gap_with_spin_orbit_eV": 0.0, "states_at_fermi_level_with_spin_orbit_per_eV_per_atom": 0.39, "dimensions_of_bonding": 3, "is_polar": false, "nearest_neighbours_Å": {"Mg–In": 3.07, "Mg–Sn": 3.08}, "neighbours": {"Mg1": "6 In at 3.08 Å and 6 Mg at 3.34 Å [cuboctahedron]", "Mg2 and Mg3": "3 In at 3.09 Å and 9 Mg at 3.16 to 3.34 Å [cuboctahedron]", "Mg4": "3 In at 3.07 Å, 3 Sn at 3.08 Å and 6 Mg at 3.34 Å [cuboctahedron]", "In1 and In2": "6 Mg at 3.07 to 3.09 Å and 6 In at 3.34 Å [cuboctahedron]", "Sn": "6 Mg at 3.08 Å and 6 Sn at 3.34 Å [cuboctahedron]"}, "lowest_mixture_of_other_formulas": [{"formula": "MgIn", "space_group": "P4/mmm", "share_of_atoms": 0.5, "formation_energy_eV_per_atom": -0.136, "structure_is_from": "the Materials Project"}, {"formula": "Mg2In", "space_group": "P-62m", "share_of_atoms": 0.25, "formation_energy_eV_per_atom": -0.13, "structure_is_from": "the Materials Project"}, {"formula": "Mg2Sn", "space_group": "Fm-3m", "share_of_atoms": 0.25, "formation_energy_eV_per_atom": -0.26, "structure_is_from": "the Materials Project"}], "energy_above_that_mixture_meV_per_atom": 87}, "structure": {"cell": {"a": 3.338, "c": 29.075}, "sites": [["Mg", "1a", 0, 0, 0], ["Mg", "2c", 0, 0, 0.2518], ["Mg", "2d", "1/3", "2/3", 0.1656], ["Mg", "2d", "1/3", "2/3", 0.4175], ["In", "2d", "1/3", "2/3", 0.6649], ["In", "2d", "1/3", "2/3", 0.9174], ["Sn", "1b", 0, 0, 0.5]], "relaxed_in": "r²SCAN", "before_relaxation": {"source": "a calculated one from the Alexandria database", "space_group": "P-3m1", "cell": {"a": 3.355, "c": 29.442}, "sites": [["Mg", "1a", 0, 0, 0], ["Mg", "2c", 0, 0, 0.2522], ["Mg", "2d", "1/3", "2/3", 0.1677], ["Mg", "2d", "1/3", "2/3", 0.4196], ["In", "2d", "1/3", "2/3", 0.6635], ["In", "2d", "1/3", "2/3", 0.9167], ["Sn", "1b", 0, 0, 0.5]]}}, "notes_on_the_results": {"notes": ["No moments survive from a start with parallel spins."]}, "run_times": {"relaxation_and_ground_state": ["The learned potential PET-MAD, first guess at the structure, which DFT may not use (12 atoms): 12 s on 4 vCPUs (AMD EPYC).", "r²SCAN single point, 3 runs (12 atoms): from 9 s (144 k-points, light settings) to 30 s (144 k-points, spin-polarised, light settings) on 4 vCPUs (Intel Xeon), summing to 57 s.", "r²SCAN single point (12 atoms, 441 k-points): 6 s on 16 vCPUs (AMD EPYC).", "r²SCAN relaxation, 2 runs (12 atoms): 9 s (144 k-points, 5 steps) and 14 s (441 k-points, 4 steps) on 16 vCPUs (AMD EPYC).", "r²SCAN single point with band energies (12 atoms, 225 k-points, bands at 107 k-points): 11 s on 16 vCPUs (AMD EPYC).", "r²SCAN single point with density of states (12 atoms, 81 k-points, 648-point k-mesh for the density of states): 7 s on 16 vCPUs (AMD EPYC).", "r²SCAN+SOC single point with density of states (12 atoms, 81 k-points, 648-point k-mesh for the density of states): 23 s on 16 vCPUs (AMD EPYC).", "Together these used 23 vCPU-minutes."]}}